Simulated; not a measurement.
{"formula": "ZrNiAl4", "space_group": "Cmcm", "property": "relaxed structure and formation energy", "method": {"name": "r²SCAN", "program": "dft", "known_error": "On alloys and other crystals with few anions or none in our tests, it missed measured formation enthalpies by 0.05 eV per atom and volumes by 1.5% on average. Its competing phases and elements may have used any of our builds. Put on one zero, their energies agreed within 0.13 meV per atom in nine of ten, but about one magnetic run in fifty ended in another state."}, "notes": ["A learned potential took the relaxation's first steps, and DFT finished it. No distortion of lower symmetry was looked for, except any that an order of spins or orbitals brings, so the crystal may be unstable against one.", "The hull is built from a list of measured and predicted phases of these elements, in the same method. Most of those were relaxed by a learned potential and then loosely by DFT, which in a few left the potential's cell as it was.", "In our tests the cohesive energies of 22 transition metals missed by 0.4 eV per atom on average, and a compound carries its elements' errors in proportion.", "The states at the Fermi level are averaged over about 0.1 eV.", "A label such as Al1 counts that element's sites, in the structure's order.", "The formation energy is relative to ω-Zr (lower in r²SCAN than its usual form), ferromagnetic fcc Ni and fcc Al.", "Our list of phases has no other structure of this formula, so none was compared."], "structure": {"cell": {"a": 3.95, "b": 14.875, "c": 6.457}, "sites": [["Zr", "4c", 0, 0.3835, 0.25], ["Ni", "4c", 0, 0.728, 0.25], ["Al", "4a", 0, 0, 0], ["Al", "4c", 0, 0.5744, 0.25], ["Al", "8f", 0, 0.1863, 0.0506]], "relaxed_in": "r²SCAN", "before_relaxation": {"source": "a calculated one from the Alexandria database", "space_group": "Cmcm", "cell": {"a": 3.981, "b": 14.957, "c": 6.506}, "sites": [["Zr", "4c", 0, 0.3832, 0.25], ["Ni", "4c", 0, 0.7268, 0.25], ["Al", "4a", 0, 0, 0], ["Al", "4c", 0, 0.5727, 0.25], ["Al", "8f", 0, 0.1859, 0.0498]]}}, "values": {"formation_energy_eV_per_atom": -0.518, "energy_above_hull_meV_per_atom": 76, "cohesive_energy_eV_per_atom": 4.64, "band_gap_eV": 0.0, "states_at_fermi_level_per_eV_per_atom": 0.3, "unenhanced_sommerfeld_coefficient_mJ_per_K2_per_mol_of_atoms": 0.71, "density_g_per_cm3": 4.51, "volume_Å3_per_atom": 15.81, "magnetic_order": "none", "dimensions_of_bonding": 3, "is_polar": false, "nearest_neighbours_Å": {"Ni–Al": 2.28, "Al–Al": 2.58, "Zr–Al": 2.84}, "neighbours": {"Zr": "13 Al at 2.84 to 3.29 Å and 2 Ni at 3.04 Å", "Ni": "7 Al (1 at 2.28, 2 at 2.32 and 4 at 2.44 Å) and 2 Zr at 3.04 Å", "Al1": "8 Al (4 at 2.78, 2 at 2.79 and 2 at 3.23 Å) and 4 Zr at 3.08 Å [cuboctahedron]", "Al2": "1 Ni at 2.28 Å, 8 Al (4 at 2.78 and 4 at 2.89 Å) and 3 Zr (1 at 2.84 and 2 at 3.29 Å) [distorted cuboctahedron]", "Al3": "3 Ni (1 at 2.32 and 2 at 2.44 Å), 6 Al at 2.58 to 2.89 Å and 3 Zr (2 at 2.96 and 1 at 3.20 Å)"}, "shortest_distances_of_other_pairs_Å": {"Ni–Ni": 3.84, "Zr–Zr": 3.95}, "lowest_mixture_of_other_formulas": [{"formula": "Ni2Al3", "space_group": "P-3m1", "share_of_atoms": 0.417, "formation_energy_eV_per_atom": -0.64, "structure_is_from": "the Materials Project"}, {"formula": "ZrAl3", "space_group": "I4/mmm", "share_of_atoms": 0.333, "formation_energy_eV_per_atom": -0.525, "structure_is_from": "the Materials Project"}, {"formula": "ZrAl2", "space_group": "P6_3/mmc", "share_of_atoms": 0.25, "formation_energy_eV_per_atom": -0.607, "structure_is_from": "the Materials Project"}], "energy_above_that_mixture_meV_per_atom": 76}, "notes_on_the_results": {"notes": ["No lower state came from starting with parallel or opposed spins."]}, "run_times": {"relaxation_and_ground_state": ["The learned potential PET-OMat, first guess at the structure, which DFT may not use (12 atoms): 7 s on 4 vCPUs (Intel Xeon).", "r²SCAN single point, 8 runs (12 atoms): from 9 s (162 k-points, light settings) to 20 s (162 k-points, spin-polarised, light settings) on 4 vCPUs (AMD EPYC), summing to 1.7 min.", "r²SCAN single point, 5 runs: from 7 s (12 atoms, 480 k-points) to 15 s (24 atoms, 96 k-points, spin-polarised, light settings) on 16 vCPUs (AMD EPYC), summing to 61 s.", "r²SCAN relaxation (12 atoms, 240 k-points, 5 steps): 10 s on 16 vCPUs (AMD EPYC).", "r²SCAN single point with band energies (12 atoms, 240 k-points, bands at 217 k-points): 9 s on 16 vCPUs (AMD EPYC).", "Together these used 29 vCPU-minutes."]}}